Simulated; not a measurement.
{"material": "amorphous SiO₂/largely crystalline HfO₂ with an oxide layer of 50% La and 50% Sm", "family": "dipole layers between amorphous silica and largely crystalline hafnia", "design": {"dopant": "La", "codopant": "Sm", "share": 50}, "added_cations_1e14_per_cm2": {"La": 3.63, "Sm": 3.63}, "method": "Learned potentials made this structure. NEP89 quenched the two films, and PET-MAD relaxed them, and then, with every mass set to 25 u, melted the middle of the stack at 5000 K, held it at 3200 K for 4.5 ps, cooled it to 1400 K in 9 ps and then to 100 K, and relaxed it. r²SCAN in our DFT code at 500 eV (PAW, Γ point, dipole correction) then relaxed it for up to 12 steps, towards 0.12 eV/Å. Atoms tagged 0 stayed where the potentials put them, and those tagged 2 moved as one body. The undoped stacks' and crystalline oxides' values were calculated beforehand in our DFT code, with the same PAW files. A threshold shift is the vacuum step of a blank, which is the same stack with a layer of HfO₂, less this stack's. The learned potential is poor for open 4f shells, so it melted Y in place of Sm, and only the DFT relaxation tells the two apart. There Sm is trivalent, with its 4f electrons held in the core, so their levels are left out of the gap.", "check_against_measurements": "This method missed its check: for six elements, differences between mean shifts were 0.32 V off, where 0.25 was allowed and predicting no change gives 0.44. That supports a large change's direction, and not its size. The other quantities are unchecked. No measured shift was compared for Sm.", "limits": "There is no silicon channel, gate metal or fixed charge, and the layer was put at the interface by hand. The potentials have no explicit long-range electrostatics. PET-MAD's energies favour large dipoles more than r²SCAN's do, so it probably exaggerates differences between layers. The slab's free faces can set its gap. The melt's height is fixed by an assumed volume for each oxide, which the added thickness mostly repeats.", "note": "This is one small glass. Its step scatters from glass to glass by 0.6 to 1.2 V, depending on the layer, so only the mean of many is a prediction. A state's shares are as our DFT code divides it among the atoms, and another division would give other shares.", "caution": "Some of these results are doubtful; see the notes after them.", "zero_of_the_shifts": "The blank only adds HfO₂ to HfO₂, which should shift nothing, yet its vacuum step lies 0.26 ± 0.05 V from that of the stack with no layer, for an unknown cause. So the zero of these shifts is unsure by about that much, and those from the blank were mostly more negative than the measured ones.", "threshold_shift_of_all_cells_V": {"mean": -0.546, "standard_error": 0.072, "cells": 128, "mean_from_the_stack_with_no_layer": -0.282}, "r2SCAN": {"vacuum_step_hafnia_less_silica_eV": -1.252, "slab_gap_eV": 4.608, "highest_filled_state_shares": {"O": 0.95, "Si": 0.0, "Hf": 0.04, "Sm": 0.0, "La": 0.0}, "lowest_empty_state_shares": {"O": 0.41, "Si": 0.0, "Hf": 0.59, "Sm": 0.0, "La": 0.0}, "threshold_shift_V": -0.297, "largest_force_left_eV_per_angstrom": 0.552, "dopants": {"La": {"effective_coordination_number": 4.91, "oxygen_bond_angstrom": 2.406, "share_of_its_oxygens_on_Si": 0.67, "share_of_its_oxygens_on_Hf": 0.28}, "Sm": {"effective_coordination_number": 5.01, "oxygen_bond_angstrom": 2.313, "share_of_its_oxygens_on_Si": 0.68, "share_of_its_oxygens_on_Hf": 0.32}}, "Si_O_Si_bridges": 39, "oxygens_on_one_Si": 18, "O_O_bonds": 0}, "structure_from_the_learned_potentials": {"cell_angstrom": [10.5, 10.5, 29.0], "elements": "O O Si O O O O O O O Si O O O Si Si O O Si Si O O Si Si O O Si O Si Si O Si Si Si Si Si O Si Si O Si O Si O O O O O Si O O O O O O Si O O O O O O O Si O O Si O O O O O Hf O O Hf O O O O O Hf Hf Hf O Hf O O O O Hf O O O Hf O O Hf Hf O O O O O O O Hf O O O Hf Hf Hf O O O O O O O O Hf O O O Hf Hf Hf O Hf O Hf O O Hf O O O O Hf Hf Hf O O O Sm La La O O O La Sm La O O Sm O O Sm O O O O", "tags": "01011101001011010000100101111100011100000000010100001111011111011111100021121221221111222221221111221121121221112112212122112112122221121122122111111111111111111111", "positions_angstrom": [[8.918, 8.432, 8.204], [1.914, 8.998, 12.076], [9.775, 1.052, 6.97], [8.229, 9.996, 10.061], [2.006, 8.645, 14.704], [5.672, 9.918, 10.446], [4.837, 8.443, 7.802], [7.37, 9.175, 12.929], [6.283, 1.078, 8.418], [0.777, 1.049, 6.383], [6.804, 6.224, 15.835], [5.702, 6.305, 5.374], [0.155, 8.643, 10.16], [5.037, 6.883, 9.831], [7.134, 6.383, 6.246], [8.107, 8.152, 13.98], [3.78, 4.45, 5.119], [2.109, 9.531, 5.258], [1.842, 8.138, 6.1], [5.511, 2.351, 7.772], [4.243, 9.141, 13.331], [2.535, 3.349, 7.072], [4.111, 5.93, 5.769], [9.546, 4.325, 10.081], [6.579, 3.515, 7.549], [2.435, 0.547, 13.86], [0.38, 1.566, 9.8], [2.178, 6.986, 10.398], [2.64, 9.454, 13.446], [9.085, 8.625, 9.75], [4.159, 5.885, 7.393], [8.142, 3.76, 7.272], [2.794, 3.078, 8.642], [1.484, 1.355, 14.96], [1.655, 5.441, 10.512], [9.057, 2.197, 14.964], [8.94, 2.442, 6.671], [2.239, 0.499, 5.956], [9.228, 8.556, 6.613], [8.087, 7.658, 5.844], [5.133, 6.892, 8.236], [8.111, 5.044, 6.246], [3.501, 2.99, 5.808], [4.367, 2.756, 8.841], [4.866, 2.257, 6.298], [10.184, 2.903, 10.477], [2.849, 6.98, 5.45], [6.624, 6.12, 12.215], [3.508, 9.333, 8.131], [3.264, 0.193, 7.237], [6.653, 6.576, 7.788], [2.259, 8.384, 7.668], [8.304, 7.441, 10.582], [0.148, 5.465, 9.833], [1.503, 5.036, 12.07], [1.77, 8.558, 10.509], [0.204, 7.961, 6.156], [2.493, 4.4, 9.576], [7.221, 1.547, 11.062], [3.136, 5.422, 14.838], [8.928, 6.95, 13.12], [10.401, 1.353, 14.388], [8.663, 4.085, 8.782], [6.764, 0.468, 9.937], [2.942, 9.426, 9.711], [8.676, 4.843, 11.406], [8.146, 6.366, 11.787], [1.825, 1.911, 9.176], [0.418, 0.593, 11.045], [9.102, 10.183, 6.361], [2.8, 1.732, 5.025], [9.939, 0.973, 8.59], [10.302, 8.043, 23.548], [8.55, 7.92, 20.127], [8.594, 1.659, 16.407], [6.801, 2.795, 23.55], [8.223, 6.293, 16.583], [1.554, 4.088, 23.922], [3.302, 1.32, 22.161], [6.786, 7.727, 18.41], [10.3, 9.294, 21.964], [3.302, 2.794, 23.548], [4.893, 1.043, 18.322], [10.255, 9.014, 19.869], [8.572, 5.149, 20.319], [8.522, 6.455, 18.596], [8.552, 1.649, 23.975], [3.302, 6.57, 22.163], [6.803, 6.57, 22.162], [8.55, 9.338, 23.922], [8.552, 5.457, 22.45], [3.283, 10.31, 18.298], [10.302, 6.572, 22.159], [1.55, 1.647, 23.973], [1.581, 1.16, 18.527], [4.983, 5.155, 20.327], [9.21, 8.934, 14.849], [10.345, 3.766, 19.804], [3.302, 8.044, 23.55], [5.051, 1.648, 23.974], [1.518, 10.434, 20.238], [1.416, 0.545, 16.363], [10.301, 1.321, 22.162], [10.427, 2.328, 18.313], [3.201, 2.392, 18.089], [5.052, 6.898, 23.974], [5.103, 6.5, 18.698], [6.801, 9.293, 21.966], [10.301, 4.045, 21.968], [5.258, 2.738, 13.797], [6.811, 9.158, 19.844], [8.718, 1.118, 18.36], [6.803, 8.042, 23.549], [5.024, 7.929, 20.152], [1.54, 7.882, 19.961], [5.047, 4.088, 23.923], [8.548, 4.09, 23.924], [10.307, 5.17, 18.389], [6.802, 1.32, 22.162], [5.023, 10.448, 20.248], [8.554, 6.897, 23.975], [5.052, 0.207, 22.449], [10.199, 7.713, 18.207], [1.592, 5.137, 20.25], [3.301, 4.044, 21.964], [3.291, 3.78, 19.748], [6.798, 3.892, 19.934], [1.55, 0.208, 22.447], [5.229, 2.681, 19.516], [5.051, 5.458, 22.45], [5.051, 9.338, 23.923], [8.55, 0.209, 22.449], [6.801, 4.043, 21.966], [3.383, 7.638, 18.161], [3.302, 9.008, 19.849], [1.55, 9.338, 23.92], [10.276, 10.247, 18.191], [5.334, 6.436, 16.583], [3.302, 9.292, 21.965], [10.302, 2.794, 23.55], [1.496, 6.418, 18.514], [1.551, 5.458, 22.45], [1.55, 6.897, 23.974], [6.75, 5.14, 18.432], [5.124, 1.357, 16.333], [3.377, 7.275, 15.824], [5.667, 0.624, 14.235], [0.966, 4.958, 14.236], [9.271, 3.741, 14.548], [1.626, 2.629, 20.06], [8.618, 10.462, 20.245], [4.256, 3.685, 15.8], [7.028, 3.852, 13.274], [9.034, 0.442, 12.228], [8.348, 2.667, 19.608], [7.857, 1.739, 13.903], [5.494, 8.102, 11.51], [1.365, 6.833, 16.488], [6.825, 0.179, 18.343], [0.295, 8.876, 16.292], [6.851, 7.507, 14.796], [6.511, 4.813, 15.079], [3.307, 5.119, 18.224], [1.991, 2.883, 15.054]]}, "structure_after_r2SCAN": {"cell_angstrom": [10.5, 10.5, 29.0], "elements": "O O Si O O O O O O O Si O O O Si Si O O Si Si O O Si Si O O Si O Si Si O Si Si Si Si Si O Si Si O Si O Si O O O O O Si O O O O O O Si O O O O O O O Si O O Si O O O O O Hf O O Hf O O O O O Hf Hf Hf O Hf O O O O Hf O O O Hf O O Hf Hf O O O O O O O Hf O O O Hf Hf Hf O O O O O O O O Hf O O O Hf Hf Hf O Hf O Hf O O Hf O O O O Hf Hf Hf O O O Sm La La O O O La Sm La O O Sm O O Sm O O O O", "tags": "01011101001011010000100101111100011100000000010100001111011111011111100021121221221111222221221111221121121221112112212122112112122221121122122111111111111111111111", "positions_angstrom": [[8.918, 8.432, 8.204], [1.96, 8.969, 11.964], [9.775, 1.052, 6.97], [8.219, 10.05, 10.062], [1.953, 8.533, 14.493], [5.658, 9.98, 10.486], [4.837, 8.443, 7.802], [7.291, 9.147, 12.807], [6.283, 1.078, 8.418], [0.777, 1.049, 6.383], [6.942, 5.944, 15.469], [5.702, 6.305, 5.374], [0.143, 8.699, 10.142], [4.976, 6.792, 9.802], [7.134, 6.383, 6.246], [8.042, 8.118, 13.834], [3.78, 4.45, 5.119], [2.109, 9.531, 5.258], [1.842, 8.138, 6.1], [5.511, 2.351, 7.772], [4.237, 8.995, 13.391], [2.535, 3.349, 7.072], [4.111, 5.93, 5.769], [9.638, 4.353, 10.001], [6.579, 3.515, 7.549], [2.486, 0.489, 13.674], [0.403, 1.574, 9.779], [2.191, 7.019, 10.242], [2.646, 9.402, 13.34], [9.072, 8.678, 9.734], [4.159, 5.885, 7.393], [8.142, 3.76, 7.272], [2.794, 3.078, 8.642], [1.572, 1.297, 14.799], [1.668, 5.483, 10.414], [9.179, 2.221, 14.864], [8.94, 2.442, 6.671], [2.239, 0.499, 5.956], [9.228, 8.556, 6.613], [8.087, 7.658, 5.844], [5.133, 6.892, 8.236], [8.111, 5.044, 6.246], [3.501, 2.99, 5.808], [4.367, 2.756, 8.841], [4.866, 2.257, 6.298], [10.265, 2.94, 10.414], [2.849, 6.98, 5.45], [6.641, 6.04, 11.993], [3.508, 9.333, 8.131], [3.264, 0.193, 7.237], [6.653, 6.576, 7.788], [2.259, 8.384, 7.668], [8.309, 7.471, 10.521], [0.199, 5.494, 9.649], [1.467, 5.12, 11.952], [1.768, 8.566, 10.411], [0.204, 7.961, 6.156], [2.527, 4.402, 9.552], [7.163, 1.648, 11.045], [3.402, 5.322, 14.485], [8.912, 6.964, 13.003], [10.48, 1.271, 14.259], [8.663, 4.085, 8.782], [6.755, 0.508, 9.953], [2.952, 9.468, 9.683], [8.78, 4.862, 11.314], [8.176, 6.345, 11.678], [1.85, 1.886, 9.149], [0.444, 0.619, 11.038], [9.102, 10.183, 6.361], [2.8, 1.732, 5.025], [9.939, 0.973, 8.59], [10.461, 7.769, 23.216], [8.692, 7.647, 19.778], [8.6, 1.511, 16.201], [6.961, 2.521, 23.218], [8.36, 6.128, 16.215], [1.714, 3.814, 23.59], [3.461, 1.046, 21.828], [6.926, 7.469, 18.064], [10.459, 9.02, 21.632], [3.461, 2.52, 23.216], [5.048, 0.798, 18.032], [10.407, 8.739, 19.56], [8.74, 4.9, 19.986], [8.674, 6.188, 18.244], [8.711, 1.375, 23.642], [3.461, 6.297, 21.83], [6.962, 6.296, 21.83], [8.709, 9.064, 23.59], [8.711, 5.184, 22.117], [3.45, 10.046, 17.958], [10.462, 6.298, 21.826], [1.71, 1.373, 23.64], [1.74, 0.925, 18.245], [5.154, 4.895, 19.998], [9.114, 9.012, 14.623], [10.495, 3.521, 19.475], [3.461, 7.77, 23.217], [5.21, 1.374, 23.642], [1.685, 10.165, 19.923], [1.542, 0.41, 16.151], [10.46, 1.047, 21.83], [10.57, 2.07, 18.027], [3.366, 2.131, 17.838], [5.212, 6.624, 23.642], [5.274, 6.228, 18.381], [6.96, 9.019, 21.634], [10.46, 3.771, 21.636], [5.143, 2.531, 13.485], [6.96, 8.887, 19.51], [8.85, 0.878, 18.091], [6.962, 7.769, 23.217], [5.191, 7.666, 19.836], [1.711, 7.624, 19.612], [5.207, 3.815, 23.591], [8.707, 3.816, 23.592], [10.474, 4.907, 18.042], [6.961, 1.047, 21.83], [5.168, 10.188, 19.928], [8.713, 6.623, 23.642], [5.211, -0.066, 22.117], [10.365, 7.43, 17.909], [1.753, 4.889, 19.915], [3.461, 3.77, 21.632], [3.447, 3.522, 19.436], [6.968, 3.637, 19.612], [1.71, -0.066, 22.115], [5.412, 2.43, 19.203], [5.211, 5.184, 22.118], [5.21, 9.064, 23.59], [8.709, -0.065, 22.117], [6.96, 3.769, 21.634], [3.577, 7.378, 17.841], [3.47, 8.746, 19.514], [1.709, 9.064, 23.588], [10.395, 10.005, 17.926], [5.496, 6.025, 16.287], [3.461, 9.018, 21.633], [10.461, 2.52, 23.218], [1.671, 6.155, 18.171], [1.71, 5.184, 22.118], [1.71, 6.624, 23.642], [6.944, 4.866, 18.098], [5.298, 1.2, 16.075], [3.641, 7.213, 15.458], [5.75, 0.512, 14.008], [1.092, 4.909, 14.207], [9.701, 3.72, 14.788], [1.771, 2.389, 19.766], [8.762, 10.187, 19.948], [4.424, 3.587, 15.55], [6.774, 3.634, 12.555], [9.161, 0.338, 12.297], [8.514, 2.409, 19.348], [8.037, 1.921, 13.674], [5.43, 8.047, 11.495], [1.551, 6.568, 16.143], [6.974, -0.093, 18.039], [0.318, 8.698, 16.026], [6.811, 7.364, 14.594], [6.713, 4.596, 14.61], [3.465, 4.847, 17.901], [2.136, 2.79, 14.939]]}, "notes_on_the_results": {"known_limit": "Where our DFT code holds a lanthanide's 4f shell in the core, it uses pslibrary's PAW files with an added f projector. That projector was set by agreement with VASP, so a repeat in VASP isn't wholly independent. "}, "run_times": ["melt and quench of 2 cells with the learned potential PET-MAD, 64 runs (164 atoms): 2,513 to 6,662 s each on 4 vCPUs (AMD EPYC, Intel Xeon).", "r²SCAN relaxation in our DFT code, 128 runs (164 atoms): 166 to 1,082 s each on 16 vCPUs (AMD EPYC, Intel Xeon).", "HSE06 single point in our DFT code, 4 runs (164 atoms): 564 to 1,004 s each on 16 vCPUs (AMD EPYC, Intel Xeon)."]}